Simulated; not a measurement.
{"formula": "C10H16CuIN4S2", "space_group": "C2/c", "property": "electric field gradients and quadrupole couplings", "method": {"name": "r²SCAN+rVV10", "program": "dft", "known_error": "In our tests on 74 crystals, 83 quadrupole couplings of various elements lay typically 10% from the measured ones, and within 25% four times in five, though small ones can be far off."}, "notes": ["The gradients are for atoms at rest. Vzz is the tensor's principal value of largest size. A coupling is the size of eQVzz/h, for the isotope's tabulated quadrupole moment Q (Stone, IAEA, INDC(NDS)-0833, 2021). A site's number counts its element's sites in the structure's order.", "Spin–orbit coupling is left out, which can move the gradients at and beside I. In our tests it moved some heavy elements' by next to nothing, and Bi's in Bi₂Se₃ by over half.", "Our tests had no ²H, and no ¹⁴N in a molecule. Where water or a CH₃, NH₃ or NH₄ group turns, a measured coupling is an average, and can be far smaller.", "The remaining notes are on the crystal's structure and ground state.", "r²SCAN binds monovalent Cu in halides too weakly against divalent Cu and the metal, by 0.3 to 0.5 eV for each Cu atom in our tests against measurement. So it makes the real CuCl, CuBr and CuI unstable, and halides with less Cu too stable.", "r²SCAN+rVV10 puts Cu's and Ag's filled d levels too high, so such a compound's gap is typically 0.6 to 1.1 eV too narrow, and can close."], "structure": {"cell": {"a": 14.984, "b": 10.61, "c": 10.969, "beta": 120.12}, "sites": [["N", "8f", 0.1164, 0.221, 0.3983], ["N", "8f", 0.1657, 0.2292, 0.2432], ["H", "8f", 0.0231, 0.1043, 0.4409], ["H", "8f", 0.0604, 0.2501, 0.535], ["H", "8f", 0.0995, 0.4205, 0.4166], ["H", "8f", 0.1503, 0.124, 0.5828], ["H", "8f", 0.1637, 0.4306, 0.2206], ["H", "8f", 0.1609, 0.1052, 0.0927], ["H", "8f", 0.1782, 0.2664, 0.0667], ["H", "8f", 0.2172, 0.322, 0.8], ["Cu", "4e", 0, 0.9105, 0.25], ["C", "8f", 0.0858, 0.1721, 0.4952], ["C", "8f", 0.1202, 0.3463, 0.3686], ["C", "8f", 0.1449, 0.1483, 0.3216], ["C", "8f", 0.1507, 0.3516, 0.2715], ["C", "8f", 0.1993, 0.1923, 0.1452], ["S", "8f", 0.1553, 0.0122, 0.8257], ["I", "4e", 0, 0.6697, 0.25]], "relaxed_in": "r²SCAN+rVV10", "starting_structure": "a measured one from the Crystallography Open Database"}, "values": {"sites": {"N1": {"Vzz_1e21_V_per_m2": -5.56, "asymmetry": 0.06, "isotope": "14N", "quadrupole_coupling_size_MHz": 2.75, "highest_NQR_line_MHz": 2.1}, "N2": {"Vzz_1e21_V_per_m2": -5.44, "asymmetry": 0.09, "isotope": "14N", "quadrupole_coupling_size_MHz": 2.69, "highest_NQR_line_MHz": 2.08}, "H1": {"Vzz_1e21_V_per_m2": 2.69, "asymmetry": 0.08, "isotope": "2H", "quadrupole_coupling_size_MHz": 0.186, "highest_NQR_line_MHz": 0.143}, "H2": {"Vzz_1e21_V_per_m2": 2.71, "asymmetry": 0.08, "isotope": "2H", "quadrupole_coupling_size_MHz": 0.187, "highest_NQR_line_MHz": 0.144}, "H3": {"Vzz_1e21_V_per_m2": 2.95, "asymmetry": 0.1, "isotope": "2H", "quadrupole_coupling_size_MHz": 0.204, "highest_NQR_line_MHz": 0.158}, "H4": {"Vzz_1e21_V_per_m2": 2.73, "asymmetry": 0.06, "isotope": "2H", "quadrupole_coupling_size_MHz": 0.189, "highest_NQR_line_MHz": 0.144}, "H5": {"Vzz_1e21_V_per_m2": 2.95, "asymmetry": 0.1, "isotope": "2H", "quadrupole_coupling_size_MHz": 0.204, "highest_NQR_line_MHz": 0.158}, "H6": {"Vzz_1e21_V_per_m2": 2.76, "asymmetry": 0.08, "isotope": "2H", "quadrupole_coupling_size_MHz": 0.19, "highest_NQR_line_MHz": 0.146}, "H7": {"Vzz_1e21_V_per_m2": 2.71, "asymmetry": 0.1, "isotope": "2H", "quadrupole_coupling_size_MHz": 0.188, "highest_NQR_line_MHz": 0.145}, "H8": {"Vzz_1e21_V_per_m2": 2.64, "asymmetry": 0.08, "isotope": "2H", "quadrupole_coupling_size_MHz": 0.183, "highest_NQR_line_MHz": 0.141}, "Cu": {"Vzz_1e21_V_per_m2": 8.0, "asymmetry": 0.36, "Vzz_axis": "at 86° to its shortest bond (to S)", "isotope": "63Cu", "quadrupole_coupling_size_MHz": 42.6, "highest_NQR_line_MHz": 21.7}, "C1": {"Vzz_1e21_V_per_m2": 3.85, "asymmetry": 0.08}, "C2": {"Vzz_1e21_V_per_m2": -2.46, "asymmetry": 0.5}, "C3": {"Vzz_1e21_V_per_m2": -0.9, "asymmetry": 0.68}, "C4": {"Vzz_1e21_V_per_m2": -2.32, "asymmetry": 0.69}, "C5": {"Vzz_1e21_V_per_m2": 3.97, "asymmetry": 0.04}, "S": {"Vzz_1e21_V_per_m2": 22.2, "asymmetry": 0.53, "isotope": "33S", "quadrupole_coupling_size_MHz": 37.3, "highest_NQR_line_MHz": 19.5}, "I": {"Vzz_1e21_V_per_m2": 22.5, "asymmetry": 0.35, "isotope": "127I", "quadrupole_coupling_size_MHz": 374, "highest_NQR_line_MHz": 110}}}, "ground_state": {"method": "r²SCAN+rVV10", "program": "dft", "energy_above_hull_meV_per_atom": 179, "magnetic_order": "none"}, "notes_on_the_results": {"notes": ["By Löwdin's projections, Cu's d orbitals hold 9.82 electrons, and dxy + dx²−y² − (dxz + dyz)/2 − dz² is −0.06, with z along the axis of Vzz. These counts move charge from anions to cations, so they compare only between sites with like neighbours, and to about 0.03 electron. A positive imbalance makes Vzz more positive, but uneven p orbitals, which aren't counted, often outweigh it."]}, "run_times": {"this_property": ["r²SCAN+rVV10 single point with electric field gradients (68 atoms, 60 k-points): 20 s on 16 vCPUs (AMD EPYC).", "r²SCAN+rVV10 single point (68 atoms, 60 k-points): 47 s on 16 vCPUs (Intel Xeon).", "Together these used 18 vCPU-minutes."]}}